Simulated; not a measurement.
{"series": "A free film of HfO2, 6 layers of cations thick, with 4 in each, at its crystal's own lattice, doped with 1 × (1 Y for Hf and 1 interstitial H) in the cell", "what_changes": "the phase and its face", "about": "These values are gathered from the members' own records, and the series may have further members that aren't given here. A pair of members is compared in the methods that have both. The methods disagree on it if two put it in opposite orders, each by more than any stated margin, and it's otherwise too close to tell if one is within that margin. Signs are counted likewise. A percentage is null where the mean size is within the margin. Agreement between methods doesn't show that they're right.", "quantities": [{"quantity": "the segregation energy from the middle to the top layer, in eV for each atom of the first-named dopant", "methods_and_checks": ["Single points, in VASP unless another code is named, on r²SCAN+rVV10 structures that the learned potential PET-MAD searched, at 0 K with static nuclei. One-shot HSE06 is HSE06's energy and levels on r²SCAN+rVV10's orbitals, without self-consistency. Each member is in the lowest form that was found to keep its phase and its dopants' depth, and their sites in those needn't be alike. r²SCAN+rVV10's segregation energies, against 4 estimated from annealed surfaces (Y in ZrO2 and Al2O3, Ca in MgO and Mg in Al2O3): 143% off on average (our mark is 50%), and 3 are too large in size; 4 of 4 have the right sign. This missed our marks. Their trends across dopants, and the solution energies, are unchecked. A search with twice the effort, from another seed, found a lower form, by over 0.05 eV a cell, in 3 of 35 of the dopants' depths that keep their phase. The largest gain was 1.05 eV a cell, or 70% of their mean solution energy."], "members": [{"member": "monoclinic (P2₁/c), (-111)", "r²SCAN+rVV10": -1.96, "r²SCAN": -1.943, "PBEsol": -1.73, "LDA": -1.714, "one-shot HSE06": -1.943}, {"member": "monoclinic (P2₁/c), (001)", "note": "Its record lists doubts.", "r²SCAN+rVV10": -2.067, "r²SCAN": -2.038, "PBEsol": -1.88, "LDA": -1.876, "one-shot HSE06": -2.034}, {"member": "polar orthorhombic (Pca2₁), (001), with 2 × (OH⁻ added on the polarisation's positive face and H⁺ added on its negative one)", "note": "Its record lists doubts. With the dopants in the middle, the bonds of a face's layer change by 0.62 Å, though the film passes our mark, so the values that count from it include that rearrangement. Its top is the polarisation's negative face.", "r²SCAN+rVV10": -1.628, "r²SCAN": -1.537, "PBEsol": -1.306, "LDA": -1.344, "one-shot HSE06": -1.541}, {"member": "polar orthorhombic (Pca2₁), (100)", "note": "Its record lists doubts. With the dopants in the second layer, its H rests on another site than in the like films of ZrO2 and Hf0.5Zr0.5O2, as from theirs it slides on to the face, so no value here counts from there.", "r²SCAN+rVV10": -1.843, "r²SCAN": -1.762, "PBEsol": -1.637, "LDA": -1.681, "one-shot HSE06": -1.739}, {"member": "tetragonal (P4₂/nmc), (101)", "note": "Its record lists doubts.", "r²SCAN+rVV10": -2.389, "r²SCAN": -2.3, "PBEsol": -2.16, "LDA": -2.275, "one-shot HSE06": -2.311}], "agreement": {"margin": 0.03, "all methods": {"on_each_member's_sign": {"agree": 5, "disagree": 0}, "on_each_pair's_order": {"agree": 10, "disagree": 0}}, "r²SCAN against r²SCAN+rVV10": {"on_each_member's_sign": {"agree": 5, "disagree": 0}, "on_each_pair's_order": {"agree": 10, "disagree": 0}, "mean_difference": 0.0614, "mean_absolute_difference_as_percent_of_the_mean_size": 3.1, "mean_absolute_difference_in_changes_between_members_as_percent_of_their_mean_size": 11.9}, "PBEsol against r²SCAN+rVV10": {"on_each_member's_sign": {"agree": 5, "disagree": 0}, "on_each_pair's_order": {"agree": 10, "disagree": 0}, "mean_difference": 0.235, "mean_absolute_difference_as_percent_of_the_mean_size": 11.9, "mean_absolute_difference_in_changes_between_members_as_percent_of_their_mean_size": 16.8}, "LDA against r²SCAN+rVV10": {"on_each_member's_sign": {"agree": 5, "disagree": 0}, "on_each_pair's_order": {"agree": 10, "disagree": 0}, "mean_difference": 0.199, "mean_absolute_difference_as_percent_of_the_mean_size": 10.1, "mean_absolute_difference_in_changes_between_members_as_percent_of_their_mean_size": 24.3}, "one-shot HSE06 against r²SCAN+rVV10": {"on_each_member's_sign": {"agree": 5, "disagree": 0}, "on_each_pair's_order": {"agree": 10, "disagree": 0}, "mean_difference": 0.0638, "mean_absolute_difference_as_percent_of_the_mean_size": 3.2, "mean_absolute_difference_in_changes_between_members_as_percent_of_their_mean_size": 13.1}}}, {"quantity": "the segregation energy from the middle to the second layer, in eV for each atom of the first-named dopant", "methods_and_checks": ["Single points, in VASP unless another code is named, on r²SCAN+rVV10 structures that the learned potential PET-MAD searched, at 0 K with static nuclei. One-shot HSE06 is HSE06's energy and levels on r²SCAN+rVV10's orbitals, without self-consistency. Each member is in the lowest form that was found to keep its phase and its dopants' depth, and their sites in those needn't be alike. r²SCAN+rVV10's segregation energies, against 4 estimated from annealed surfaces (Y in ZrO2 and Al2O3, Ca in MgO and Mg in Al2O3): 143% off on average (our mark is 50%), and 3 are too large in size; 4 of 4 have the right sign. This missed our marks. Their trends across dopants, and the solution energies, are unchecked. A search with twice the effort, from another seed, found a lower form, by over 0.05 eV a cell, in 3 of 35 of the dopants' depths that keep their phase. The largest gain was 1.05 eV a cell, or 70% of their mean solution energy."], "members": [{"member": "monoclinic (P2₁/c), (-111)", "r²SCAN+rVV10": 0.018, "r²SCAN": 0.03, "PBEsol": 0.02, "LDA": 0.003, "one-shot HSE06": 0.034}, {"member": "monoclinic (P2₁/c), (001)", "note": "Its record lists doubts.", "r²SCAN+rVV10": -0.918, "r²SCAN": -0.909, "PBEsol": -0.904, "LDA": -0.868, "one-shot HSE06": -0.952}, {"member": "polar orthorhombic (Pca2₁), (100)", "note": "Its record lists doubts. With the dopants in the second layer, its H rests on another site than in the like films of ZrO2 and Hf0.5Zr0.5O2, as from theirs it slides on to the face, so no value here counts from there."}, {"member": "tetragonal (P4₂/nmc), (101)", "note": "Its record lists doubts.", "r²SCAN+rVV10": -0.646, "r²SCAN": -0.662, "PBEsol": -0.646, "LDA": -0.703, "one-shot HSE06": -0.729}], "agreement": {"margin": 0.03, "all methods": {"on_each_member's_sign": {"agree": 2, "disagree": 0, "too_close_to_tell": 1}, "on_each_pair's_order": {"agree": 3, "disagree": 0}}, "r²SCAN against r²SCAN+rVV10": {"on_each_member's_sign": {"agree": 2, "disagree": 0, "too_close_to_tell": 1}, "on_each_pair's_order": {"agree": 3, "disagree": 0}, "mean_difference": 0.00167, "mean_absolute_difference_as_percent_of_the_mean_size": 2.3, "mean_absolute_difference_in_changes_between_members_as_percent_of_their_mean_size": 3.0}, "PBEsol against r²SCAN+rVV10": {"on_each_member's_sign": {"agree": 2, "disagree": 0, "too_close_to_tell": 1}, "on_each_pair's_order": {"agree": 3, "disagree": 0}, "mean_difference": 0.00533, "mean_absolute_difference_as_percent_of_the_mean_size": 1.0, "mean_absolute_difference_in_changes_between_members_as_percent_of_their_mean_size": 1.5}, "LDA against r²SCAN+rVV10": {"on_each_member's_sign": {"agree": 2, "disagree": 0, "too_close_to_tell": 1}, "on_each_pair's_order": {"agree": 3, "disagree": 0}, "mean_difference": -0.00733, "mean_absolute_difference_as_percent_of_the_mean_size": 7.7, "mean_absolute_difference_in_changes_between_members_as_percent_of_their_mean_size": 11.4}, "one-shot HSE06 against r²SCAN+rVV10": {"on_each_member's_sign": {"agree": 2, "disagree": 0, "too_close_to_tell": 1}, "on_each_pair's_order": {"agree": 3, "disagree": 0}, "mean_difference": -0.0337, "mean_absolute_difference_as_percent_of_the_mean_size": 8.4, "mean_absolute_difference_in_changes_between_members_as_percent_of_their_mean_size": 10.6}}}, {"quantity": "the segregation energy from the second to the top layer, in eV for each atom of the first-named dopant", "methods_and_checks": ["Single points, in VASP unless another code is named, on r²SCAN+rVV10 structures that the learned potential PET-MAD searched, at 0 K with static nuclei. One-shot HSE06 is HSE06's energy and levels on r²SCAN+rVV10's orbitals, without self-consistency. Each member is in the lowest form that was found to keep its phase and its dopants' depth, and their sites in those needn't be alike. r²SCAN+rVV10's segregation energies, against 4 estimated from annealed surfaces (Y in ZrO2 and Al2O3, Ca in MgO and Mg in Al2O3): 143% off on average (our mark is 50%), and 3 are too large in size; 4 of 4 have the right sign. This missed our marks. Their trends across dopants, and the solution energies, are unchecked. A search with twice the effort, from another seed, found a lower form, by over 0.05 eV a cell, in 3 of 35 of the dopants' depths that keep their phase. The largest gain was 1.05 eV a cell, or 70% of their mean solution energy."], "members": [{"member": "monoclinic (P2₁/c), (-111)", "r²SCAN+rVV10": -1.978, "r²SCAN": -1.973, "PBEsol": -1.75, "LDA": -1.717, "one-shot HSE06": -1.977}, {"member": "monoclinic (P2₁/c), (001)", "note": "Its record lists doubts.", "r²SCAN+rVV10": -1.149, "r²SCAN": -1.129, "PBEsol": -0.976, "LDA": -1.008, "one-shot HSE06": -1.082}, {"member": "polar orthorhombic (Pca2₁), (100)", "note": "Its record lists doubts. With the dopants in the second layer, its H rests on another site than in the like films of ZrO2 and Hf0.5Zr0.5O2, as from theirs it slides on to the face, so no value here counts from there."}, {"member": "tetragonal (P4₂/nmc), (101)", "note": "Its record lists doubts.", "r²SCAN+rVV10": -1.742, "r²SCAN": -1.638, "PBEsol": -1.513, "LDA": -1.572, "one-shot HSE06": -1.582}], "agreement": {"margin": 0.03, "all methods": {"on_each_member's_sign": {"agree": 3, "disagree": 0}, "on_each_pair's_order": {"agree": 3, "disagree": 0}}, "r²SCAN against r²SCAN+rVV10": {"on_each_member's_sign": {"agree": 3, "disagree": 0}, "on_each_pair's_order": {"agree": 3, "disagree": 0}, "mean_difference": 0.043, "mean_absolute_difference_as_percent_of_the_mean_size": 2.6, "mean_absolute_difference_in_changes_between_members_as_percent_of_their_mean_size": 11.9}, "PBEsol against r²SCAN+rVV10": {"on_each_member's_sign": {"agree": 3, "disagree": 0}, "on_each_pair's_order": {"agree": 3, "disagree": 0}, "mean_difference": 0.21, "mean_absolute_difference_as_percent_of_the_mean_size": 12.9, "mean_absolute_difference_in_changes_between_members_as_percent_of_their_mean_size": 6.8}, "LDA against r²SCAN+rVV10": {"on_each_member's_sign": {"agree": 3, "disagree": 0}, "on_each_pair's_order": {"agree": 3, "disagree": 0}, "mean_difference": 0.191, "mean_absolute_difference_as_percent_of_the_mean_size": 11.7, "mean_absolute_difference_in_changes_between_members_as_percent_of_their_mean_size": 14.5}, "one-shot HSE06 against r²SCAN+rVV10": {"on_each_member's_sign": {"agree": 3, "disagree": 0}, "on_each_pair's_order": {"agree": 3, "disagree": 0}, "mean_difference": 0.076, "mean_absolute_difference_as_percent_of_the_mean_size": 4.7, "mean_absolute_difference_in_changes_between_members_as_percent_of_their_mean_size": 19.2}}}, {"quantity": "the solution energy in the middle, against the dopants' and the host's own compounds and free H2O at 0 K, in eV for each atom of the first-named dopant", "methods_and_checks": ["Single points, in VASP unless another code is named, on r²SCAN+rVV10 structures that the learned potential PET-MAD searched, at 0 K with static nuclei. One-shot HSE06 is HSE06's energy and levels on r²SCAN+rVV10's orbitals, without self-consistency. Each member is in the lowest form that was found to keep its phase and its dopants' depth, and their sites in those needn't be alike. r²SCAN+rVV10's segregation energies, against 4 estimated from annealed surfaces (Y in ZrO2 and Al2O3, Ca in MgO and Mg in Al2O3): 143% off on average (our mark is 50%), and 3 are too large in size; 4 of 4 have the right sign. This missed our marks. Their trends across dopants, and the solution energies, are unchecked. A search with twice the effort, from another seed, found a lower form, by over 0.05 eV a cell, in 3 of 35 of the dopants' depths that keep their phase. The largest gain was 1.05 eV a cell, or 70% of their mean solution energy."], "members": [{"member": "monoclinic (P2₁/c), (-111)", "r²SCAN+rVV10": 0.113, "r²SCAN": 0.218, "PBEsol": 0.125, "LDA": -0.157, "one-shot HSE06": 0.323}, {"member": "monoclinic (P2₁/c), (001)", "note": "Its record lists doubts.", "r²SCAN+rVV10": 0.231, "r²SCAN": 0.354, "PBEsol": 0.241, "LDA": -0.107, "one-shot HSE06": 0.458}, {"member": "polar orthorhombic (Pca2₁), (001), with 2 × (OH⁻ added on the polarisation's positive face and H⁺ added on its negative one)", "note": "Its record lists doubts. With the dopants in the middle, the bonds of a face's layer change by 0.62 Å, though the film passes our mark, so the values that count from it include that rearrangement. Its top is the polarisation's negative face.", "r²SCAN+rVV10": -0.224, "r²SCAN": -0.164, "PBEsol": -0.308, "LDA": -0.614, "one-shot HSE06": -0.045}, {"member": "polar orthorhombic (Pca2₁), (100)", "note": "Its record lists doubts. With the dopants in the second layer, its H rests on another site than in the like films of ZrO2 and Hf0.5Zr0.5O2, as from theirs it slides on to the face, so no value here counts from there.", "r²SCAN+rVV10": 0.218, "r²SCAN": 0.278, "PBEsol": 0.222, "LDA": -0.042, "one-shot HSE06": 0.345}, {"member": "tetragonal (P4₂/nmc), (101)", "note": "Its record lists doubts.", "r²SCAN+rVV10": 0.321, "r²SCAN": 0.352, "PBEsol": 0.329, "LDA": 0.142, "one-shot HSE06": 0.459}], "agreement": {"margin": 0.03, "all methods": {"on_each_member's_sign": {"agree": 2, "disagree": 3}, "on_each_pair's_order": {"agree": 7, "disagree": 1, "too_close_to_tell": 2}}, "r²SCAN against r²SCAN+rVV10": {"on_each_member's_sign": {"agree": 5, "disagree": 0}, "on_each_pair's_order": {"agree": 8, "disagree": 0, "too_close_to_tell": 2}, "mean_difference": 0.0758, "mean_absolute_difference_as_percent_of_the_mean_size": 34.2, "mean_absolute_difference_in_changes_between_members_as_percent_of_their_mean_size": 19.0}, "PBEsol against r²SCAN+rVV10": {"on_each_member's_sign": {"agree": 5, "disagree": 0}, "on_each_pair's_order": {"agree": 9, "disagree": 0, "too_close_to_tell": 1}, "mean_difference": -0.01, "mean_absolute_difference_as_percent_of_the_mean_size": 10.7, "mean_absolute_difference_in_changes_between_members_as_percent_of_their_mean_size": 16.4}, "LDA against r²SCAN+rVV10": {"on_each_member's_sign": {"agree": 2, "disagree": 3}, "on_each_pair's_order": {"agree": 9, "disagree": 0, "too_close_to_tell": 1}, "mean_difference": -0.287, "mean_absolute_difference_as_percent_of_the_mean_size": 129.8, "mean_absolute_difference_in_changes_between_members_as_percent_of_their_mean_size": 41.4}, "one-shot HSE06 against r²SCAN+rVV10": {"on_each_member's_sign": {"agree": 5, "disagree": 0}, "on_each_pair's_order": {"agree": 7, "disagree": 0, "too_close_to_tell": 3}, "mean_difference": 0.176, "mean_absolute_difference_as_percent_of_the_mean_size": 79.6, "mean_absolute_difference_in_changes_between_members_as_percent_of_their_mean_size": 22.5}}}, {"quantity": "the solution energy in the top layer, against the dopants' and the host's own compounds and free H2O at 0 K, in eV for each atom of the first-named dopant", "methods_and_checks": ["Single points, in VASP unless another code is named, on r²SCAN+rVV10 structures that the learned potential PET-MAD searched, at 0 K with static nuclei. One-shot HSE06 is HSE06's energy and levels on r²SCAN+rVV10's orbitals, without self-consistency. Each member is in the lowest form that was found to keep its phase and its dopants' depth, and their sites in those needn't be alike. r²SCAN+rVV10's segregation energies, against 4 estimated from annealed surfaces (Y in ZrO2 and Al2O3, Ca in MgO and Mg in Al2O3): 143% off on average (our mark is 50%), and 3 are too large in size; 4 of 4 have the right sign. This missed our marks. Their trends across dopants, and the solution energies, are unchecked. A search with twice the effort, from another seed, found a lower form, by over 0.05 eV a cell, in 3 of 35 of the dopants' depths that keep their phase. The largest gain was 1.05 eV a cell, or 70% of their mean solution energy."], "members": [{"member": "monoclinic (P2₁/c), (-111)", "r²SCAN+rVV10": -1.846, "r²SCAN": -1.725, "PBEsol": -1.605, "LDA": -1.871, "one-shot HSE06": -1.62}, {"member": "monoclinic (P2₁/c), (001)", "note": "Its record lists doubts.", "r²SCAN+rVV10": -1.836, "r²SCAN": -1.685, "PBEsol": -1.638, "LDA": -1.983, "one-shot HSE06": -1.576}, {"member": "polar orthorhombic (Pca2₁), (001), with 2 × (OH⁻ added on the polarisation's positive face and H⁺ added on its negative one)", "note": "Its record lists doubts. With the dopants in the middle, the bonds of a face's layer change by 0.62 Å, though the film passes our mark, so the values that count from it include that rearrangement. Its top is the polarisation's negative face.", "r²SCAN+rVV10": -1.852, "r²SCAN": -1.701, "PBEsol": -1.614, "LDA": -1.958, "one-shot HSE06": -1.586}, {"member": "polar orthorhombic (Pca2₁), (100)", "note": "Its record lists doubts. With the dopants in the second layer, its H rests on another site than in the like films of ZrO2 and Hf0.5Zr0.5O2, as from theirs it slides on to the face, so no value here counts from there.", "r²SCAN+rVV10": -1.625, "r²SCAN": -1.484, "PBEsol": -1.415, "LDA": -1.723, "one-shot HSE06": -1.393}, {"member": "tetragonal (P4₂/nmc), (101)", "note": "Its record lists doubts.", "r²SCAN+rVV10": -2.067, "r²SCAN": -1.947, "PBEsol": -1.831, "LDA": -2.132, "one-shot HSE06": -1.852}], "agreement": {"margin": 0.03, "all methods": {"on_each_member's_sign": {"agree": 5, "disagree": 0}, "on_each_pair's_order": {"agree": 7, "disagree": 2, "too_close_to_tell": 1}}, "r²SCAN against r²SCAN+rVV10": {"on_each_member's_sign": {"agree": 5, "disagree": 0}, "on_each_pair's_order": {"agree": 7, "disagree": 0, "too_close_to_tell": 3}, "mean_difference": 0.137, "mean_absolute_difference_as_percent_of_the_mean_size": 7.4, "mean_absolute_difference_in_changes_between_members_as_percent_of_their_mean_size": 10.2}, "PBEsol against r²SCAN+rVV10": {"on_each_member's_sign": {"agree": 5, "disagree": 0}, "on_each_pair's_order": {"agree": 7, "disagree": 0, "too_close_to_tell": 3}, "mean_difference": 0.225, "mean_absolute_difference_as_percent_of_the_mean_size": 12.2, "mean_absolute_difference_in_changes_between_members_as_percent_of_their_mean_size": 12.7}, "LDA against r²SCAN+rVV10": {"on_each_member's_sign": {"agree": 5, "disagree": 0}, "on_each_pair's_order": {"agree": 7, "disagree": 0, "too_close_to_tell": 3}, "mean_difference": -0.0882, "mean_absolute_difference_as_percent_of_the_mean_size": 4.8, "mean_absolute_difference_in_changes_between_members_as_percent_of_their_mean_size": 31.7}, "one-shot HSE06 against r²SCAN+rVV10": {"on_each_member's_sign": {"agree": 5, "disagree": 0}, "on_each_pair's_order": {"agree": 7, "disagree": 0, "too_close_to_tell": 3}, "mean_difference": 0.24, "mean_absolute_difference_as_percent_of_the_mean_size": 13.0, "mean_absolute_difference_in_changes_between_members_as_percent_of_their_mean_size": 15.1}}}, {"quantity": "the change in the top's vacuum level over the bottom's, with the dopants in the top layer, in eV", "methods_and_checks": [{"for": ["monoclinic (P2₁/c), (-111)", "monoclinic (P2₁/c), (001)", "polar orthorhombic (Pca2₁), (100)", "tetragonal (P4₂/nmc), (101)"], "about": "Single points, in VASP unless another code is named, on r²SCAN+rVV10 structures that the learned potential PET-MAD searched, at 0 K with static nuclei. One-shot HSE06 is HSE06's energy and levels on r²SCAN+rVV10's orbitals, without self-consistency. Each member is in the lowest form that was found to keep its phase and its dopants' depth, and their sites in those needn't be alike. It hasn't been checked against measurements. A search with twice the effort, from another seed, found a lower form, by over 0.05 eV a cell, in 3 of 35 of the dopants' depths that keep their phase. The largest gain was 1.05 eV a cell, or 70% of their mean solution energy. A doped film often has several nearly tied forms, and which is lowest can change the vacuum's step by 1 eV, or as much as its whole size."}, {"for": ["polar orthorhombic (Pca2₁), (001), with 2 × (OH⁻ added on the polarisation's positive face and H⁺ added on its negative one)"], "about": "Single points, in VASP unless another code is named, on r²SCAN+rVV10 structures that the learned potential PET-MAD searched, at 0 K with static nuclei. One-shot HSE06 is HSE06's energy and levels on r²SCAN+rVV10's orbitals, without self-consistency. Each member is in the lowest form that was found to keep its phase and its dopants' depth, and their sites in those needn't be alike. It hasn't been checked against measurements. A search with twice the effort, from another seed, found a lower form, by over 0.05 eV a cell, in 3 of 35 of the dopants' depths that keep their phase. The largest gain was 1.05 eV a cell, or 70% of their mean solution energy. With hydrogen on the faces, the levels depend on which of several nearly tied arrangements is lowest. In 33 of our first 94 watered films with several forms, those within 0.1 eV of each other differed by over 0.5 eV in the vacuum's step, and by up to 1.9 eV, or 30% of an ionisation energy. A doped film often has several nearly tied forms, and which is lowest can change the vacuum's step by 1 eV, or as much as its whole size."}], "members": [{"member": "monoclinic (P2₁/c), (-111)", "r²SCAN+rVV10": -0.99, "r²SCAN": -0.99, "PBEsol": -0.97, "LDA": -0.98}, {"member": "monoclinic (P2₁/c), (001)", "note": "Its record lists doubts. "}, {"member": "polar orthorhombic (Pca2₁), (001), with 2 × (OH⁻ added on the polarisation's positive face and H⁺ added on its negative one)", "note": "Its record lists doubts. With the dopants in the middle, the bonds of a face's layer change by 0.62 Å, though the film passes our mark, so the values that count from it include that rearrangement. Its top is the polarisation's negative face.", "r²SCAN+rVV10": -0.17, "r²SCAN": -0.17, "PBEsol": -0.16, "LDA": -0.16}, {"member": "polar orthorhombic (Pca2₁), (100)", "note": "Its record lists doubts. With the dopants in the second layer, its H rests on another site than in the like films of ZrO2 and Hf0.5Zr0.5O2, as from theirs it slides on to the face, so no value here counts from there.", "r²SCAN+rVV10": -1.34, "r²SCAN": -1.34, "PBEsol": -1.31, "LDA": -1.33}, {"member": "tetragonal (P4₂/nmc), (101)", "note": "Its record lists doubts.", "r²SCAN+rVV10": -1.47, "r²SCAN": -1.47, "PBEsol": -1.42, "LDA": -1.45}]}]}